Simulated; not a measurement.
{"formula": "Sc4In", "space_group": "I4/m", "property": "plasma frequency and Fermi velocity", "method": {"name": "r²SCAN", "program": "The DFT code and BoltzTraP2 26.3.1", "known_error": "In our tests on 28 metals, its plasma frequencies missed the measured ones by 13% in the median and were mostly too high, most of all in the magnets Fe and FeSn, at 1.7 and 2.6 times the measured."}, "notes": ["BoltzTraP2 interpolated the bands from 644 irreducible k-points. The sums over the Fermi surface are at 300 K, without spin–orbit coupling. The plasma frequency is Drude's, unscreened. All electrons are taken to have one mean free path λ, which isn't calculated. Correlations that make electrons heavier are left out.", "These are the figures of the magnetic order that is given, and can change much with that order.", "The remaining notes are on the crystal's structure and ground state.", "r²SCAN can give a metal moments that are too large, or that the real one lacks, and can choose the wrong order."], "structure": {"cell": {"a": 7.25, "c": 4.502}, "sites": [["Sc", "8h", 0.1999, 0.3928, 0], ["In", "2a", 0, 0, 0]], "relaxed_in": "r²SCAN", "starting_structure": "a calculated one from the Alexandria database"}, "values": {"plasma_frequency_eV": 2.2, "rms_fermi_velocity_1e5_m_per_s": 2.47, "resistivity_times_mean_free_path_1e-16_ohm_m2": 26.5, "lowest_plasma_frequency_eV": 2.17, "highest_plasma_frequency_eV": 2.25, "resistivity_times_mean_free_path_along_best_axis_1e-16_ohm_m2": 26.3, "resistivity_times_mean_free_path_along_worst_axis_1e-16_ohm_m2": 26.7, "spin_polarisation_of_current_percent": 2}, "ground_state": {"method": "r²SCAN", "program": "dft", "energy_above_hull_meV_per_atom": 84, "magnetic_order": "ferromagnetic"}, "notes_on_the_results": {"notes": ["The plasma frequency is 2.17 eV in the ab plane and 2.25 along c, with a root mean square of 2.20.", "The resistivity times λ is 26.3 × 10⁻¹⁶ Ω m² in the ab plane and 26.7 along c, with a harmonic mean of 26.5.", "The mean plasma frequency is 1.57 eV for the majority spin and 1.53 eV for the minority spin, which add in squares. In these sums the two spins have 0.38 and 0.34 states per eV and atom, with root-mean-square velocities of 2.43 and 2.51 × 10⁵ m/s. With one relaxation time, the current's spin polarisation is 2%, in favour of the majority spin."]}, "run_times": {"this_property": ["r²SCAN single point with band energies, 5 runs (5 atoms, 768 k-points, spin-polarised): from 13 s (bands at 94 k-points) to 18 s (bands at 320 k-points) on 16 vCPUs (AMD EPYC), summing to 80 s.", "BoltzTraP2, band interpolation and Boltzmann transport, 3 runs (5 atoms, 10 bands): from 4 s (94 irreducible k-points) to 6 s (644 irreducible k-points) on 4 vCPUs (AMD EPYC), summing to 15 s.", "Together these used 22 vCPU-minutes."]}}